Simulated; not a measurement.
{"formula": "MgO2", "space_group": "Pa-3", "property": "electric field gradients and quadrupole couplings", "method": {"name": "r²SCAN", "program": "dft", "known_error": "In our tests on 74 crystals, 83 quadrupole couplings of various elements lay typically 10% from the measured ones, and within 25% four times in five, though small ones can be far off."}, "notes": ["The gradients are for atoms at rest. Vzz is the tensor's principal value of largest size. A coupling is the size of eQVzz/h, for the isotope's tabulated quadrupole moment Q (Stone, IAEA, INDC(NDS)-0833, 2021).", "The remaining notes are on the crystal's structure and ground state.", "The gap in r²SCAN is typically 20 to 30% too narrow, by our tests."], "values": {"sites": {"Mg": {"Vzz_1e21_V_per_m2": 0.22, "asymmetry": 0.0, "Vzz_axis": "along ⟨111⟩", "isotope": "25Mg", "quadrupole_coupling_size_MHz": 1.04, "highest_NQR_line_MHz": 0.311}, "O": {"Vzz_1e21_V_per_m2": 30.2, "asymmetry": 0.0, "isotope": "17O", "quadrupole_coupling_size_MHz": 18.7, "highest_NQR_line_MHz": 5.61}}}, "structure": {"cell": {"a": 4.834}, "sites": [["Mg", "4a", 0, 0, 0], ["O", "8c", 0.4112, 0.4112, 0.4112]], "relaxed_in": "r²SCAN", "starting_structure": "a calculated one from the Materials Project"}, "ground_state": {"method": "r²SCAN", "program": "dft", "energy_above_hull_meV_per_atom": 121, "magnetic_order": "none"}, "run_times": {"this_property": ["r²SCAN single point with electric field gradients (12 atoms, 432 k-points): 5 s on 4 vCPUs (Intel Xeon)."]}}